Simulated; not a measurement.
{"formula": "ScIr5P", "space_group": "P4/mmm", "property": "Bader charges", "method": {"name": "r²SCAN, with Bader's analysis of the density", "program": "our DFT code", "known_error": "In our tests on over 100 crystals, our DFT code's and VASP's mean charges of an element differed by 0.01 e in the median, and by about 0.3 e at most, in perchlorates, where our DFT code's match a calculation with all the electrons."}, "notes": ["Sites are numbered by element in the order of the structure's list, and are given only where an element's atoms differ by 0.05 e or more.", "A Bader charge is not an oxidation state: in a salt it's usually smaller, and in an alloy it also counts how the atoms share the space.", "Our own script averages the atoms' charges, and gives any maximum of the density on a bond between two like atoms of a non-metal or metalloid to those atoms.", "Electrons between the atoms, as in an electride, count as an atom's unless the density has a maximum there.", "The values leave out spin–orbit coupling."], "values": {"mean_charges_e": {"Sc": 1.65, "Ir": -0.35, "P": 0.11}, "charges_of_unlike_sites_e": {"Ir1": -0.51, "Ir2": -0.31}, "mean_basin_volumes_Å3": {"Sc": 8.7, "Ir": 16.9, "P": 10.4}}, "structure": {"cell": {"a": 3.935, "c": 6.684}, "sites": [["Sc", "1a", 0, 0, 0], ["Ir", "1c", 0.5, 0.5, 0], ["Ir", "4i", 0, 0.5, 0.2943], ["P", "1d", 0.5, 0.5, 0.5]], "relaxed_in": "r²SCAN", "starting_structure": "a calculated one from the Alexandria database"}, "ground_state": {"method": "r²SCAN", "program": "our DFT code", "energy_above_hull_meV_per_atom": 82, "magnetic_order": "none"}, "run_times": {"this_property": ["Our DFT code, r²SCAN single point with Bader charges (7 atoms, 810 k-points): 37 s on 4 vCPUs (Intel Xeon)."]}}